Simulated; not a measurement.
{"formula": "La2AgSb", "space_group": "P4/mmm", "property": "optical response and colour of a metal", "method": {"name": "r²SCAN+rVV10", "program": "dft", "known_error": "In our tests on 21 metals, its reflectance near 633 nm missed the measured one by 4 percentage points in the median, but by 19 to 28 in copper, TiN and AuAl₂, and in an earlier test by 38 in VN."}, "notes": ["The spectrum is that of independent particles, without local fields or spin–orbit coupling. The free electrons' damping isn't calculated, but taken as 0.1 eV. The transitions between bands are smeared by 0.1 eV, and their lifetimes, which would smooth peaks and dips, are left out.", "A reflectance is a flat surface's at normal incidence, and the colour is that of its mirror reflection in daylight. They and ε are means over polarisations. The film is free-standing and has that mean ε, and the sunlight is AM1.5G. The sphere is far smaller than the wavelength, and a value for a range is a mean over photon energy. The dip is the lowest clear local minimum from 390 to 750 nm, and its place is only rough.", "The lowest plasmon is taken as the first energy at which ε₁ rises through zero with an ε₂ under 2, or under 5 if that zero is sharp. The strongest peak of energy loss can lie far higher. Over 8 eV ε₁ often grazes zero, so the plasmon can be many eV wide, and another zero could have counted. Its energy hasn't been tested against measurement."], "caution": "The crystal's structure or ground state is in some doubt; see the notes after the results.", "values": {"unscreened_plasma_energy_of_free_electrons_eV": 3.4, "least_unscreened_plasma_energy_over_polarisations_eV": 3.2, "polarisation_of_plasmon_and_onset": "along c", "lowest_plasmon_eV": 12.09, "interband_onset_eV": null, "reflectance_percent": {"450 nm": 42, "550 nm": 43, "633 nm": 43, "650 nm": 44}, "permittivity_at_633_nm": {"ε1": 1.2, "ε2": 12}, "dip_in_reflectance": {"wavelength_nm": 480, "reflectance_percent": 39}, "interband_ε2": {"0.5 eV": 35, "0.75 eV": 37, "1 eV": 32, "1.25 eV": 23, "1.5 eV": 17, "2 eV": 12, "3 eV": 12, "5 eV": 7.3}, "colour_CIELAB": {"L*": 71, "a*": 1, "b*": 1, "C*": 1}, "sunlight_absorbed_by_an_opaque_piece_percent": 49, "daylight_through_a_10_nm_film_percent": 35, "width_of_hyperbolic_range_eV": 0.0, "absorption_of_a_small_sphere_in_water_um2_per_um3": {"400 to 700 nm": 18, "700 to 1350 nm": 7.3}, "mean_interband_ε2_from_800_to_2500_nm": 29}, "structure": {"cell": {"a": 5.294, "c": 4.111}, "sites": [["La", "2e", 0, 0.5, 0.5], ["Ag", "1a", 0, 0, 0], ["Sb", "1c", 0.5, 0.5, 0]], "relaxed_in": "r²SCAN+rVV10", "starting_structure": "a calculated one from the Alexandria database"}, "ground_state": {"method": "r²SCAN+rVV10", "program": "dft", "energy_above_hull_meV_per_atom": 111, "magnetic_order": "ferromagnetic", "kind_of_order_is_decided_in_this_method": false}, "notes_on_the_results": {"notes": ["The free electrons' plasma energy is 3.40 eV (3.2 across c and 3.8 along c). The plasmon is given for light polarised along c, where the crystal conducts best. That polarisation's ε₁ first rises through zero at 0.84 eV, but with an ε₂ of 17 that is too damped to count as a plasmon. The lowest zero that is sharp, or has little loss, is the plasmon at 12.09 eV.", "Up to 8 eV, the mean ε₂ of the transitions between bands has a local peak of 37 at 0.7 eV. For light polarised along c, the ε₂ of the transitions between bands is already over 1 at 0.3 eV, the lowest energy that is looked at, so no onset is given. A clear window, in which it stays under 1 just above the plasmon, is looked for only where the plasmon lies under 5 eV.", "The absorption of a small sphere of it in water has no strong, clear peak between 0.5 and 5 eV, but rises to 66 μm² per μm³ by 5 eV. The sphere's plasmon needs ε₁ near −3.5 and a small ε₂.", "From 0.84 eV to 1.90 eV, ε₁ is negative for one polarisation and positive for another, and that is the widest of several such stretches. But to count as hyperbolic it has to be larger in size than ε₂ in both, and no such range is 0.05 eV wide. Within that stretch it comes nearest at 1.56 eV, where ε is −5.8 + 16i across c and 2.9 + 14i along c.", "r²SCAN+rVV10 puts the filled d bands of Ag too high, so any transitions from them begin too low, in a true metal by some tenths of an eV. These are the figures of the magnetic order that is given, and can change much with that order. The plasma energy and colour can be far off if the moments are false. r²SCAN+rVV10 misplaces the f levels of La, so the transitions from or to them are unreliable.", "The remaining notes are on the crystal's structure and ground state.", "The magnetic order is undecided, since the lowest states are too close to rank with confidence. DFT often gives a metal weak moments that the real one lacks, so this one's may not be real."]}, "run_times": {"this_property": ["r²SCAN+rVV10 single point with independent-particle optics (4 atoms, 1,936 k-points, 968-point k-mesh for the optics, 85 bands, k·p interpolation between the k-points, spin-polarised): 40 s on 16 vCPUs (Intel Xeon)."]}}